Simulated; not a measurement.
{"formula": "Sr2TbPaO6", "space_group": "P2_1/c", "property": "effective masses", "method": {"name": "r²SCAN without spin–orbit coupling or phonons, as the bare bands' conductivity masses, averaged over each edge's carriers at 300 K", "program": "Our DFT code and BoltzTraP2 26.3.1"}, "notes": ["A carrier's mass is the harmonic mean over directions.", "The distance to the next band is the least at one k-point, among the states within 0.1 eV of the edge.", "A density-of-states mass gives the effective density of states at 300 K, and can lie under the conductivity mass where a band isn't parabolic.", "Real 4f levels, which are left out, can lie within the gap, and then take the place of a band edge.", "Values are capped at 50 mₑ. A heavier mass is only rough, and the interpolation's noise can make it far too light.", "In reality an actinide's 5f bands are much changed by spin–orbit coupling and by correlation, which are left out, so the figures for any edge that is made of them are only a rough guide.", "Coordinates of k are in the reciprocal axes of the conventional cell.", "The remaining notes are on the crystal's structure and ground state.", "Few compounds of Pa have been made, so a missing competing phase is likelier than usual.", "Tb is calculated as trivalent, with its 4f electrons held in the core, so their moment and levels are left out. Its PAW file is pslibrary's, regenerated with an added f projector that was set by agreement with VASP.", "Tb's filled 4f level can really lie above the anions' bands, and narrow the gap greatly.", "Where empty 5f levels set the gap, that in r²SCAN can be far narrower than a hybrid functional's, and we haven't tested it against measurement.", "With spin–orbit coupling a gap in r²SCAN is usually too narrow, so it needn't be nearer the real one than the gap without.", "The ground state's values with spin–orbit coupling are our DFT code's without it, plus the changes that VASP finds in r²SCAN, since our DFT code can't add it with our PAW files that hold 4f electrons in the core."], "caution": "Some of these results are doubtful; see the notes after them.", "structure": {"cell": {"a": 5.982, "b": 6.13, "c": 10.418, "beta": 124.93}, "sites": [["Sr", "4e", 0.2365, 0.0458, 0.7491], ["Tb", "2a", 0, 0, 0], ["Pa", "2d", 0.5, 0, 0.5], ["O", "4e", 0.1535, 0.1965, 0.4462], ["O", "4e", 0.2457, 0.7092, 0.4415], ["O", "4e", 0.3609, 0.042, 0.256]], "relaxed_in": "r²SCAN", "starting_structure": "a calculated one from the Alexandria database"}, "values": {"electron_mass_mₑ": 32, "electron_masses_by_direction_mₑ": {"at 12° from [10−1]": 18, "at 24° from [101]": "over 50", "along b": "over 50"}, "electron_density_of_states_mass_mₑ": 16, "effective_density_of_conduction_states_at_300_K_per_cm3": 1.5e+21, "conduction_bottom_at": "zone-boundary point k = (0.5, 0, 0)", "distance_to_the_next_conduction_band_eV": 0.0, "hole_mass_mₑ": 1.9, "hole_masses_by_direction_mₑ": {"along b": 1.4, "at 4° from a": 1.7, "at 4° from the normal to the ab plane": 3.3}, "hole_density_of_states_mass_mₑ": 3.6, "effective_density_of_valence_states_at_300_K_per_cm3": 1.7e+20, "valence_top_at": "Γ", "distance_to_the_next_valence_band_eV": 0.0}, "ground_state": {"method": "r²SCAN", "program": "our DFT code", "energy_above_hull_meV_per_atom": 0, "magnetic_order_without_4f_moments": "none"}, "notes_on_the_results": {"notes": ["Electrons, whose edge lies at the zone-boundary point k = (0.5, 0, 0): 17.7 mₑ at 12° from [10−1], 51 at 24° from [101] and 60 along b, with a harmonic mean of 32.4. Their density-of-states mass, with all bands and valleys, is 15.6 mₑ. At the edge's own wavevector, the next band lies 0.06 eV higher. Among the states within 0.1 eV of the edge, that vertical distance falls to zero.", "The remaining notes are on the crystal's structure and ground state.", "The ground state's band edges weren't searched for again with spin–orbit coupling, so its gap with that may be too wide."], "on_the_method": {"known_error": "We have no test on bands as narrow as its electrons', whose masses depend strongly on the functional, and whose real carriers often hop as small polarons."}}, "run_times": {"this_property": ["Our DFT code, r²SCAN single point with band energies, 6 runs (20 atoms, 36 k-points): from 15 s (bands at 63 k-points) to 40 s (bands at 320 k-points) on 16 vCPUs (Intel Xeon), summing to 2.5 min.", "BoltzTraP2, band interpolation and Boltzmann transport (20 atoms, 9 bands, 695 irreducible k-points): 37 s on 4 vCPUs (AMD EPYC).", "Together these used 42 vCPU-minutes."]}}